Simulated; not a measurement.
{"formula": "K2Zn5As4", "space_group": "Cmcm", "property": "Bader charges", "method": {"name": "r²SCAN, with Bader's analysis of the density", "program": "our DFT code", "known_error": "In our tests on over 100 crystals, our DFT code's and VASP's mean charges of an element differed by 0.01 e in the median, and by about 0.3 e at most, in perchlorates, where our DFT code's match a calculation with all the electrons."}, "notes": ["A Bader charge is not an oxidation state: in a salt it's usually smaller, and in an alloy it also counts how the atoms share the space.", "Our own script averages the atoms' charges, and gives any maximum of the density on a bond between two like atoms of a non-metal or metalloid to those atoms."], "values": {"mean_charges_e": {"K": 0.79, "Zn": 0.54, "As": -1.06}, "mean_basin_volumes_Å3": {"K": 20.5, "Zn": 15.4, "As": 29.6}}, "structure": {"cell": {"a": 11.55, "b": 7.048, "c": 11.606}, "sites": [["K", "8e", 0.2146, 0, 0], ["Zn", "4c", 0, 0.0088, 0.25], ["Zn", "8f", 0, 0.3455, 0.6081], ["Zn", "8g", 0.1436, 0.3889, 0.25], ["As", "8f", 0, 0.2774, 0.0988], ["As", "8g", 0.158, 0.7592, 0.25]], "relaxed_in": "r²SCAN", "starting_structure": "a measured one from the Crystallography Open Database"}, "ground_state": {"method": "r²SCAN", "program": "our DFT code", "energy_above_hull_meV_per_atom": 2, "magnetic_order": "none"}, "notes_on_the_results": {"notes": ["The remaining notes are on the crystal's structure and ground state.", "At its size, the gap in r²SCAN is typically 20 to 40% too narrow, by our tests, and can be under half the real one."]}, "run_times": {"this_property": ["Our DFT code, r²SCAN single point with Bader charges (22 atoms, 96 k-points): 19 s on 16 vCPUs (AMD EPYC)."]}}